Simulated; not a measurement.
{"material": "amorphous Al₅₃Hf₂₁Sc₂₀Si₆ oxide", "family": "amorphous high-κ oxides", "design": {"base": "Al", "second": "Hf", "second_percent": 21, "third": "Si", "third_percent": 6, "fourth": "Sc", "fourth_percent": 20, "nitrogen": 0}, "nominal_atomic_percent": {"Al": 20.11, "Hf": 7.97, "O": 62.05, "Sc": 7.59, "Si": 2.28}, "method": "One cell of this glass, which learned potentials quenched from the melt and DFT then relaxed. One cell's values scatter about the glass's. Springs kept the hot anions from pairing. So fast a quench leaves more disorder than a real glass has, and the composition may really crystallise or unmix. VASP then calculated the cells in r²SCAN+rVV10 at one k-point, without spin. A cell counts as relaxed if no force is over 0.15 eV/Å. A learned potential proposes how the ions follow a strain or a field, and directions in which it slides are pinned. That can leave one cell's modulus a fifth too high. The moduli are Voigt's averages, an upper bound. Neighbours are counted within 1.32 times the cation's usual distance to its three nearest anions, and their means are over the cations. The mean bond length averages each kind of bond's median. The formation energy is from the elements' crystals and molecules, whose runs had their own cutoff and k-meshes, with no correction. The electrons' responses are plain r²SCAN's. The spectrum is of independent electrons on a finer mesh, with the empty bands raised by HSE06's shift. Tauc's line is fitted where α is 30,000 to 200,000 per cm, and no gap is given where it ends well below the cells' lowest transitions. The index is at 633 nm, from ε∞ in a finite field, with that spectrum's dispersion.", "check_against_measurements": {"summary": "Against measurements on dense films and bulk glasses of oxides and oxynitrides, this method's mean error, and its root-mean-square error in a change, were: density 1% low and 5% (45 cases); Young's modulus 18% low and 21% (29 cases); index 1% high and 3% (34 cases); dielectric constant κ 3% low and 37% (76 cases); Tauc gap 13% low and 23% (31 cases, and 1 with no value). Over amorphous materials of all sorts, they were 1% high and 2% for 50 bond lengths, and 1% high and 13% for 53 coordination numbers. No formation energy or thermal conductivity was compared.", "properties": {"density": {"bar": "met", "least_change_taken_as_resolved": "12%"}, "Young's modulus": {"bar": "missed, with an error in a change of 21% (23% among films), against a bar of 11% and 64% for predicting no change", "least_change_taken_as_resolved": "26%"}, "refractive index": {"bar": "missed, with an error in a change of 4.1% among films, against a bar of 3.5% and 19% for predicting no change", "least_change_taken_as_resolved": "7%"}, "dielectric constant κ": {"bar": "missed, with an error in a change of 37% (45% among films), against a bar of 15% and 90% for predicting no change", "least_change_taken_as_resolved": "57%"}, "Tauc gap": {"bar": "missed, with an error in a change of 23%, against a bar of 9% and 39% for predicting no change", "least_change_taken_as_resolved": "26%"}, "mean bond length": {"bar": "missed, with an error in a change of 2.7% among films, against a bar of 2% and 22% for predicting no change", "least_change_taken_as_resolved": "4%"}, "mean coordination number": {"bar": "missed, with an error in a change of 13% (15% among films), against a bar of 10% and 69% for predicting no change", "least_change_taken_as_resolved": "17%"}}}, "atoms_in_the_cell": {"Al": 20, "Hf": 8, "O": 62, "Sc": 8, "Si": 2}, "density_g_per_cm3": 4.87, "youngs_modulus_gpa": 145.576, "mean_coordination": 5.079, "mean_bond_length_angstrom": 1.94, "formation_energy_ev_per_atom": -3.441, "static_dielectric_constant": 12.044, "refractive_index": 1.859, "tauc_gap_ev": 5.771, "bulk_modulus_gpa": 124.284, "shear_modulus_gpa": 55.785, "electronic_dielectric_constant": 3.379, "hse06_gap_between_levels_at_gamma_ev": 5.476, "failures": [], "structure_from_the_learned_potential": {"cubic_cell_side_angstrom": 10.483, "positions_angstrom": {"Al": [[1.99, 8.866, 5.082], [7.652, 5.928, 0.031], [5.844, 0.133, 4.267], [1.231, 1.867, 10.234], [7.392, 7.301, 7.758], [10.099, 7.002, 9.366], [6.118, 2.251, 9.093], [0.75, 7.383, 2.498], [2.244, 10.032, 2.163], [5.497, 4.482, 4.829], [3.446, 4.202, 9.632], [0.312, 9.758, 0.005], [8.575, 2.839, 0.301], [7.851, 9.066, 10.221], [8.856, 10.071, 7.865], [3.085, 7.034, 0.944], [6.645, 2.584, 2.662], [4.584, 0.717, 7.16], [9.06, 0.327, 5.232], [5.081, 5.328, 1.683]], "Hf": [[7.544, 2.508, 6.091], [4.548, 9.65, 10.101], [5.411, 7.469, 5.373], [0.013, 3.819, 5.07], [0.222, 4.768, 1.251], [5.278, 5.257, 7.774], [9.781, 7.325, 5.918], [1.26, 1.322, 7.316]], "O": [[3.246, 5.198, 8.149], [7.57, 8.984, 8.38], [8.629, 7.402, 10.318], [5.661, 3.504, 1.499], [10.339, 2.658, 0.616], [7.796, 2.524, 9.325], [1.967, 4.716, 4.495], [6.13, 8.619, 0.1], [5.556, 1.227, 2.913], [9.253, 2.097, 4.608], [4.304, 4.836, 3.206], [5.062, 3.657, 9.089], [2.149, 8.339, 1.886], [3.398, 7.856, 5.397], [9.234, 10.188, 9.685], [1.75, 9.97, 6.514], [2.797, 2.541, 2.924], [3.157, 1.75, 7.177], [7.809, 9.649, 1.49], [4.117, 3.173, 4.959], [10.224, 8.742, 1.582], [3.655, 0.007, 1.257], [6.791, 6.04, 1.557], [4.588, 0.306, 5.466], [8.217, 7.939, 3.28], [1.742, 6.006, 1.675], [9.814, 6.223, 2.212], [6.298, 4.091, 6.506], [9.489, 10.306, 3.535], [1.176, 2.111, 5.471], [9.137, 1.097, 7.002], [6.118, 1.543, 7.461], [8.142, 2.148, 1.861], [6.922, 5.893, 8.922], [0.387, 5.48, 9.754], [0.838, 4.739, 6.738], [5.308, 1.124, 10.165], [4.116, 9.842, 8.168], [1.245, 7.435, 6.873], [1.399, 0.291, 9.259], [0.658, 8.352, 9.465], [0.036, 3.652, 2.981], [6.883, 3.441, 4.175], [8.696, 4.582, 0.402], [0.68, 2.694, 8.678], [9.02, 3.709, 6.613], [4.465, 5.61, 5.853], [3.9, 5.419, 0.327], [6.276, 6.069, 4.191], [0.969, 0.516, 1.26], [9.501, 5.638, 4.809], [2.249, 10.234, 3.887], [7.293, 0.59, 5.13], [2.705, 2.838, 0.034], [0.677, 7.873, 4.27], [9.486, 9.338, 6.269], [5.58, 7.289, 7.397], [7.669, 7.416, 6.004], [9.267, 6.651, 7.842], [3.256, 8.093, 9.939], [4.555, 7.143, 1.939], [5.75, 8.917, 3.917]], "Sc": [[9.985, 1.764, 2.64], [8.142, 5.936, 3.407], [2.209, 8.737, 8.182], [3.007, 1.416, 4.868], [2.455, 5.868, 6.288], [4.238, 1.968, 1.324], [6.247, 8.068, 2.147], [10.107, 4.333, 8.171]], "Si": [[3.164, 3.88, 3.8], [8.954, 9.157, 2.514]]}}, "structure_relaxed_by_dft": {"cubic_cell_side_angstrom": 10.479, "positions_angstrom": {"Al": [[1.989, 8.866, 5.09], [7.658, 5.913, 0.032], [5.841, 0.131, 4.282], [1.235, 1.878, 10.218], [7.367, 7.298, 7.776], [10.09, 7.015, 9.353], [6.126, 2.247, 9.093], [0.768, 7.368, 2.494], [2.237, 10.026, 2.166], [5.504, 4.487, 4.811], [3.448, 4.201, 9.618], [0.306, 9.762, 0.006], [8.584, 2.828, 0.303], [7.84, 9.058, 10.234], [8.847, 10.071, 7.872], [3.096, 7.029, 0.939], [6.656, 2.566, 2.657], [4.568, 0.733, 7.162], [9.062, 0.329, 5.233], [5.089, 5.323, 1.675]], "Hf": [[7.546, 2.516, 6.087], [4.542, 9.65, 10.096], [5.448, 7.46, 5.39], [0.012, 3.834, 5.054], [0.232, 4.759, 1.243], [5.274, 5.246, 7.763], [9.749, 7.321, 5.9], [1.216, 1.329, 7.304]], "O": [[3.239, 5.192, 8.133], [7.56, 8.98, 8.393], [8.621, 7.395, 10.314], [5.67, 3.5, 1.502], [10.346, 2.657, 0.612], [7.806, 2.537, 9.313], [1.962, 4.723, 4.473], [6.121, 8.618, 0.118], [5.557, 1.216, 2.92], [9.246, 2.098, 4.602], [4.315, 4.842, 3.201], [5.06, 3.643, 9.077], [2.16, 8.331, 1.884], [3.4, 7.87, 5.458], [9.217, 10.187, 9.698], [1.711, 9.973, 6.512], [2.794, 2.544, 2.91], [3.133, 1.747, 7.153], [7.807, 9.61, 1.517], [4.115, 3.184, 4.949], [10.231, 8.735, 1.586], [3.639, 0.015, 1.246], [6.789, 6.037, 1.548], [4.579, 0.315, 5.47], [8.252, 7.913, 3.328], [1.757, 5.99, 1.66], [9.83, 6.224, 2.204], [6.307, 4.091, 6.488], [9.497, 10.301, 3.545], [1.165, 2.121, 5.454], [9.194, 1.093, 7.003], [6.117, 1.538, 7.462], [8.148, 2.117, 1.854], [6.928, 5.868, 8.919], [0.359, 5.486, 9.749], [0.831, 4.784, 6.707], [5.324, 1.118, 10.169], [4.092, 9.863, 8.171], [1.212, 7.442, 6.868], [1.375, 0.308, 9.251], [0.656, 8.36, 9.458], [0.006, 3.661, 2.977], [6.892, 3.438, 4.165], [8.689, 4.57, 0.456], [0.7, 2.726, 8.671], [9.036, 3.697, 6.613], [4.48, 5.616, 5.839], [3.916, 5.417, 0.314], [6.292, 6.071, 4.169], [0.97, 0.514, 1.259], [9.459, 5.63, 4.802], [2.253, 10.229, 3.892], [7.291, 0.594, 5.142], [2.715, 2.839, 0.032], [0.693, 7.855, 4.271], [9.436, 9.322, 6.265], [5.553, 7.281, 7.429], [7.619, 7.408, 6.021], [9.25, 6.665, 7.832], [3.254, 8.09, 9.936], [4.557, 7.138, 1.946], [5.762, 8.912, 3.934]], "Sc": [[9.993, 1.752, 2.647], [8.148, 5.891, 3.357], [2.209, 8.73, 8.167], [2.997, 1.427, 4.874], [2.459, 5.894, 6.266], [4.242, 1.96, 1.323], [6.247, 8.055, 2.169], [10.115, 4.355, 8.146]], "Si": [[3.163, 3.888, 3.78], [8.967, 9.132, 2.538]]}}, "run_times": ["melt and quench on the learned potential PET-MAD-S 1.6 (with VASP's single points, to correct its pressure), 6 runs (100 to 103 atoms): 4,283 to 8,018 s each on 4 vCPUs (AMD EPYC).", "r²SCAN+rVV10 relaxation in VASP, 6 runs (100 to 103 atoms): 247 to 850 s each on 16 vCPUs (AMD EPYC, Intel Xeon).", "r²SCAN response to a field in VASP, 4 runs (100 to 103 atoms): 814 to 1,452 s each on 16 vCPUs (AMD EPYC).", "r²SCAN+rVV10 force constants in VASP, 4 runs (100 to 103 atoms): 449 to 713 s each on 16 vCPUs (AMD EPYC).", "r²SCAN+rVV10 elastic constants in VASP, 6 runs (100 to 103 atoms): 643 to 1,101 s each on 16 vCPUs (AMD EPYC).", "HSE06 levels in VASP, 4 runs (100 to 103 atoms): 94 to 320 s each on 16 vCPUs (AMD EPYC, Intel Xeon).", "r²SCAN optical spectrum in VASP, 4 runs (100 to 103 atoms): 450 to 821 s each on 16 vCPUs (AMD EPYC, Intel Xeon)."]}